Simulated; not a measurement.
{"formula": "LaPdBi", "space_group": "F-43m", "property": "the elastic constants, and the bulk, shear and Young's moduli", "method": {"name": "small strains, starting from the crystal as relaxed in rVV10", "program": "VASP 6.6.1", "run_in": "rVV10", "as_run": ["VASP strained the relaxed crystal, in rVV10."], "in_general": "The cell is strained slightly along each independent direction, its atoms are relaxed, and the elastic constants are read from the stresses, in the ground state's own method and magnetic order. The moduli are Hill's means for a dense polycrystal at 0 K. They say how a perfect crystal gives at first, and nothing of when it yields or breaks. Our DFT code, VASP or ABINIT gives the forces and stresses, and our own scripts fit the constants to them. Outside our DFT code they also relax the atoms, and they correct VASP's stress for its cutoff."}, "notes": ["VASP strained the relaxed crystal, in rVV10."], "values": {"bulk_modulus_in_GPa": 69, "shear_modulus_in_GPa": 30, "Young's_modulus_in_GPa": 79}, "structure": {"cell": {"a": 7.015}, "sites": [["La", "4a", 0, 0, 0], ["Pd", "4c", 0.25, 0.25, 0.25], ["Bi", "4b", 0.5, 0.5, 0.5]], "relaxed_in": "rVV10", "starting_structure": "a calculated one from the Materials Project"}, "notes_on_the_results": {"notes": ["Elastic constants in GPa (atoms relaxed under strains of about 2%): C₁₁ = 118, C₁₂ = 45.1, C₄₄ = 26.4.", "A polycrystal, by Hill's mean: bulk modulus 69.3 GPa, shear modulus 30.0 GPa, Young's modulus 78.6 GPa, Poisson's ratio 0.31."]}, "run_times": {"this_calculation": ["The learned potential PET-OMat, finite-difference Hessian to precondition DFT's relaxation, 2 runs (3 atoms): 9 to 10 s each on 4 vCPUs (Intel Xeon).", "VASP, rVV10 relaxation in a fixed cell for the elastic constants, 2 runs (3 atoms, 15×15×15 k-mesh, 3 steps): 6.4 to 8.2 min each on 16 vCPUs (AMD EPYC).", "Together these used 3.9 vCPU-hours."]}}